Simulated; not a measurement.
{"formula": "PdCu6Au", "space_group": "P-6m2", "property": "relaxed structure and formation energy", "method": {"name": "r²SCAN", "program": "dft", "known_error": "On alloys and other crystals with few anions or none in our tests, it missed measured formation enthalpies by 0.05 eV per atom and volumes by 1.5% on average. Its competing phases and elements may have used any of our builds. Put on one zero, their energies agreed within 0.13 meV per atom in nine of ten, but about one magnetic run in fifty ended in another state."}, "notes": ["A learned potential took the relaxation's first steps, and DFT finished it. No distortion of lower symmetry was looked for, except any that an order of spins or orbitals brings, so the crystal may be unstable against one.", "The values with spin–orbit coupling rest on a further run, with no atom moved. All the others leave it out.", "The hull is built from a list of measured and predicted phases of these elements, in the same method. Most of those were relaxed by a learned potential and then loosely by DFT, which in a few left the potential's cell as it was.", "In our tests the cohesive energies of 22 transition metals missed by 0.4 eV per atom on average, and a compound carries its elements' errors in proportion.", "The states at the Fermi level are averaged over about 0.1 eV.", "A label such as Cu1 counts that element's sites, in the structure's order.", "The formation energy is relative to fcc Pd (ferromagnetic in r²SCAN, unlike the real metal; the moments lower that metal by about 10 meV per Pd atom), fcc Cu and fcc Au."], "structure": {"cell": {"a": 5.242, "c": 4.269}, "sites": [["Pd", "1a", 0, 0, 0], ["Cu", "3j", 0.506, 0.494, 0], ["Cu", "3k", 0.8303, 0.1697, 0.5], ["Au", "1d", "1/3", "2/3", 0.5]], "relaxed_in": "r²SCAN", "before_relaxation": {"source": "a calculated one from the Alexandria database", "space_group": "P-6m2", "cell": {"a": 5.306, "c": 4.332}, "sites": [["Pd", "1a", 0, 0, 0], ["Cu", "3j", 0.5056, 0.4944, 0], ["Cu", "3k", 0.8309, 0.1691, 0.5], ["Au", "1d", "1/3", "2/3", 0.5]]}}, "values": {"formation_energy_eV_per_atom": -0.063, "energy_above_hull_meV_per_atom": 16, "cohesive_energy_eV_per_atom": 3.92, "band_gap_eV": 0.0, "states_at_fermi_level_per_eV_per_atom": 0.27, "unenhanced_sommerfeld_coefficient_mJ_per_K2_per_mol_of_atoms": 0.63, "density_g_per_cm3": 11.19, "volume_Å3_per_atom": 12.7, "magnetic_order": "none", "formation_energy_with_spin_orbit_eV_per_atom": -0.069, "band_gap_with_spin_orbit_eV": 0.0, "states_at_fermi_level_with_spin_orbit_per_eV_per_atom": 0.27, "dimensions_of_bonding": 3, "is_polar": false, "nearest_neighbours_Å": {"Cu–Cu": 2.53, "Cu–Au": 2.62, "Pd–Cu": 2.62}, "neighbours": {"Pd": "12 Cu (6 at 2.62 and 6 at 2.63 Å) [anticuboctahedron]", "Cu1": "8 Cu (2 at 2.53, 4 at 2.59 and 2 at 2.71 Å), 2 Pd at 2.62 Å and 2 Au at 2.65 Å [anticuboctahedron]", "Cu2": "8 Cu (2 at 2.57, 4 at 2.59 and 2 at 2.67 Å), 2 Au at 2.62 Å and 2 Pd at 2.63 Å [anticuboctahedron]", "Au": "12 Cu (6 at 2.62 and 6 at 2.65 Å) [anticuboctahedron]"}, "shortest_distances_of_other_pairs_Å": {"Pd–Au": 3.7}, "lowest_mixture_of_other_formulas": [{"formula": "PdCu9Au2", "space_group": "P4/mmm", "share_of_atoms": 0.5, "formation_energy_eV_per_atom": -0.067, "structure_is_from": "Alexandria"}, {"formula": "Pd2Cu9Au", "space_group": "P4/mmm", "share_of_atoms": 0.5, "formation_energy_eV_per_atom": -0.085, "structure_is_from": "Alexandria"}], "energy_above_that_mixture_meV_per_atom": 13}, "notes_on_the_results": {"notes": ["The crystal lies 16 meV per atom above another structure of this formula, one from Alexandria in space group P4/mmm. That structure has a formation energy of −0.079 eV per atom and 12.7 Å³ per atom, and is listed with 8 atoms in its primitive cell. On its own mesh of k-points, that structure's gap is zero in r²SCAN.", "No lower state came from starting with parallel spins."]}, "run_times": {"relaxation_and_ground_state": ["The learned potential PET-MAD, first guess at the structure, which DFT may not use (8 atoms): 11 s on 4 vCPUs (AMD EPYC).", "r²SCAN single point, 5 runs (8 atoms): from 11 s (392 k-points, light settings) to 27 s (1,200 k-points) on 4 vCPUs (Intel Xeon), summing to 94 s.", "r²SCAN relaxation (8 atoms, 441 k-points, 6 steps): 16 s on 4 vCPUs (AMD EPYC).", "r²SCAN relaxation (8 atoms, 1,200 k-points, 4 steps): 8 s on 16 vCPUs (AMD EPYC).", "r²SCAN single point with band energies (8 atoms, 576 k-points, bands at 192 k-points): 38 s on 4 vCPUs (AMD EPYC).", "r²SCAN single point with density of states (8 atoms, 252 k-points, 2,016-point k-mesh for the density of states): 37 s on 4 vCPUs (Intel Xeon).", "r²SCAN+SOC single point with density of states (8 atoms, 252 k-points, 2,016-point k-mesh for the density of states): 28 s on 16 vCPUs (Intel Xeon).", "Together these used 23 vCPU-minutes."]}}